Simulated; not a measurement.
{"formula": "Sm3Au3Bi4", "space_group": "I-43d", "property": "self-trapping of a carrier as a small polaron", "of": {"carrier": "hole"}, "method": {"name": "r²SCAN+rVV10 supercell at one k-point, searched from several distortions in PBEsol, with the carrier's self-interaction avoided by taking its energy from an orbital of the distorted, neutral cell and its forces from a run with a twentieth of it", "program": "VASP 6.6.1, with our DFT code for the permittivities", "known_error": "In 34 cases in oxides and halides, of which only three were free holes, it agreed with measurement on whether a carrier traps itself."}, "notes": ["The values leave out spin–orbit coupling.", "The remaining notes are on the crystal's structure and ground state.", "Sm is calculated as trivalent, with its 4f electrons held in the core, so their moment and levels are left out. Its PAW file is pslibrary's, regenerated with an added f projector that was set by agreement with VASP.", "Sm's empty 4f level may really lie below the conduction band, and narrow the gap.", "The ground state leaves out spin–orbit coupling, which may narrow or close its gap.", "Without spin–orbit coupling, the gap in r²SCAN+rVV10 of a compound of Pb, Bi or Po can be far wider than the real one, as it is in PbTe and Bi₂Te₃."], "caution": "The crystal's structure or ground state is in some doubt; see the notes after the results.", "structure": {"cell": {"a": 10.136}, "sites": [["Sm", "12a", 0.375, 0, 0.25], ["Au", "12b", 0.875, 0, 0.25], ["Bi", "16c", 0.0896, 0.0896, 0.0896]], "relaxed_in": "r²SCAN+rVV10", "starting_structure": "a calculated one from the Materials Project"}, "values": {"trapping_energy_eV": 0.0}, "ground_state": {"method": "r²SCAN+rVV10", "program": "our DFT code", "energy_above_hull_meV_per_atom": 0, "magnetic_order_without_4f_moments": "none"}, "notes_on_the_results": {"notes": ["The supercell has 60 atoms, and its images lie 10.1 Å apart. In that cell, at one mean-value k-point, away from Γ, VASP relaxed three starting distortions with PBEsol, in which none bound the hole, and then the likeliest of them with r²SCAN+rVV10. In r²SCAN+rVV10, at that k-point, the undistorted cell's highest filled orbital is 52% on Bi, 24% on Au and 23% on Sm, counting only what lies within spheres about the atoms.", "No self-trapped hole was found. From the likeliest starting structure it spread too far to count as localised in both functionals, even when the forces that it exerts on the atoms were artificially increased. So the trapping energy is given as 0. A large polaron, wider than the cell, isn't ruled out.", "A starting distortion around a single atom was calculated for Bi, Sm and Au. The 4f shell of Sm is frozen, so the hole can't go into it here. If it does in the real crystal, it is trapped more deeply.", "The remaining notes are on the crystal's structure and ground state.", "A further run in VASP shows that spin–orbit coupling may open, close or invert a gap in the ground state."]}, "run_times": {"this_property": ["Our DFT code, r²SCAN single point, 2 runs (20 atoms): 16 s (3×3×3 k-mesh) and 39 s (5×5×5 k-mesh) on 4 vCPUs (Intel Xeon).", "Our DFT code, r²SCAN single point with band energies, 2 runs (20 atoms, 4×4×4 k-mesh): 16 s (bands at 20 k-points) and 30 s (bands at 19 k-points) on 16 vCPUs (Intel Xeon).", "Our DFT code, r²SCAN DFPT Γ-point phonons, permittivity and Born charges with their ground state (20 atoms, 5×5×5 k-mesh, 10×10×10 k-mesh for the field's response in a reduced basis): 19 min on 32 vCPUs (Intel Xeon)."]}}